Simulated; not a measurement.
{"formula": "VCrRuSi", "space_group": "F-43m", "property": "Bader charges", "method": {"name": "r²SCAN, with Bader's analysis of the density", "program": "our DFT code", "known_error": "In our tests on over 100 crystals, our DFT code's and VASP's mean charges of an element differed by 0.01 e in the median, and by about 0.3 e at most, in perchlorates, where our DFT code's match a calculation with all the electrons."}, "notes": ["A Bader charge is not an oxidation state: in a salt it's usually smaller, and in an alloy it also counts how the atoms share the space.", "Our own script averages the atoms' charges, and gives any maximum of the density on a bond between two like atoms of a non-metal or metalloid to those atoms.", "Electrons between the atoms, as in an electride, count as an atom's unless the density has a maximum there.", "The remaining notes are on the crystal's structure and ground state.", "r²SCAN puts the magnetic metals Cr, Fe and Co too low in energy beside many of their compounds, so one that has been made can seem unstable, most of all where that element is among its competing phases.", "r²SCAN can give a metal moments that are too large, or that the real one lacks, and can choose the wrong order."], "values": {"mean_charges_e": {"V": 0.98, "Cr": 0.35, "Ru": -1.15, "Si": -0.18}, "mean_basin_volumes_Å3": {"V": 9.4, "Cr": 10.8, "Ru": 16.9, "Si": 12.9}}, "structure": {"cell": {"a": 5.845}, "sites": [["V", "4a", 0, 0, 0], ["Cr", "4c", 0.25, 0.25, 0.25], ["Ru", "4d", 0.75, 0.75, 0.75], ["Si", "4b", 0.5, 0.5, 0.5]], "relaxed_in": "r²SCAN", "starting_structure": "a calculated one from the Open Quantum Materials Database"}, "ground_state": {"method": "r²SCAN", "program": "our DFT code", "energy_above_hull_meV_per_atom": 34, "magnetic_order": "ferrimagnetic"}, "run_times": {"this_property": ["Our DFT code, r²SCAN single point with Bader charges (4 atoms, 16×16×16 k-mesh, spin-polarised): 54 s on 4 vCPUs (AMD EPYC)."]}}